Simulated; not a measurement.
{"film": "Ru", "face": "Ru(10-15)", "precursor": "Ru(EtCp)2", "co_reactants": ["O3"], "abbreviations": {"EtCpH": "1-ethylcyclopentadiene, C7H10", "EtCp": "ethylcyclopentadienyl, C7H9"}, "about": "A calculated cycle of thermal atomic layer deposition (ALD), in growth on one face of the film itself, so it says nothing of nucleation on another material. Its values are calculated, and use a measurement only where they say so. The precursor and the process may never have been tried, and volatility wasn't calculated. * marks an adsorbed species, (g) a gas and (s) a solid. Formulas show which atoms are joined, and no multiple bonds.", "caveat": "In rev-vdW-DF2's tests of this slab with Cl, CO and an adatom, a finer k-mesh than the energies' moved an energy of adsorption by up to 0.01 eV (0.6%), a wider cell (where the site was the same) by 0.01 eV (0.6%), and more held layers by 0.13 eV (7.0%), where the percentages are of those energies' mean size.", "series": ["Thermal ALD on Ru(10-15) with O3, in which the metal's precursor changes", "Thermal ALD on Ru(10-15) from Ru(EtCp)2, in which the co-reactant changes", "Thermal ALD from Ru(EtCp)2 and O3, in which the film or its face changes"], "conditions": "Ru(EtCp)2 at 10 Pa for 2 s, then O3 at 100 Pa for 10 s, each followed by 5 s in vacuum.", "method": {"slab": "The slab was cut from the crystal at rev-vdW-DF2's lattice (a = 2.711, c = 4.276 Å), and is 7.2 Å thick, with its lowest 50% of atoms held. It has narrow (0001) terraces, between steps of both close-packed sorts.", "dft": "Plane-wave PAW DFT in our DFT code. Each adsorbed fragment and each step was calculated alone on a slab about 11 to 14 Å wide. Learned potentials proposed poses and paths, and rev-vdW-DF2 gave the structures and the adsorbates' harmonic vibrations. r²SCAN+rVV10, optB88-vdW and RPBE are single points on those. optB88-vdW is close kin to rev-vdW-DF2, so their agreement shows little. RPBE has no dispersion, and can leave a molecule unbound on those structures, which acts as a false barrier to its landing, so its kinetics means little for bulky precursors.", "network": "The steps were listed by rule: the loss of each ligand, the scissions of small fragments, chosen transfers of H and of ligands, and the ways to volatile products. A step outside that list may be faster. A metal complex or silane that any of our cycles doses is taken only in the pose in which it lands, even where a step makes it on the face. Some have a form that is lower by 0.2 to about 2 eV, so such a step can be far too slow. A larger ligand breaks down only by the one or two routes that a rough search with the learned potential PET-MAD found easiest, and takes H in one order. That choice matters: for one Ru precursor, adding other cycles' carbon fragments cut the growth 7 to 600 times, and the precursor's own deposition thousands of times.", "rates": "Harmonic transition-state theory, on the adsorbates' own modes less a saddle's lowest, with those under 50 cm⁻¹ raised to that, and ideal gases with their full entropy. There's no tunnelling, and equivalent paths count once. Diffusion and a molecule's landing in its adsorbed state are assumed to have no barrier. An atom joins or leaves a solid, with no barrier, as a bare adatom. On a flat face a lone one usually lies well above the solid, so the last ligand may leave more easily at a real step or island. A metal atom can also do so with one of the face's O, as at a kink, and in a further run with one halogen. Either can give etching, which may or may not be real. Where DFT's layers of a compound film's own elements, or of Al or Zn, gather into islands, atoms also pass straight between those and the solids, which can speed etching as well as growth, though a step's values are a lone adatom's. Other atoms first have to leave theirs.", "simulation": "Our own mean-field rate equations, with 15 sites a nm² and nothing fitted to measurements, ran from the clean face for up to 100 cycles. Residues can go on building up for thousands, so even a growth that isn't marked as still changing may later fall, or stop. By-products never return, one with a metal, Si or B but no C or H leaves no faster than its vapour pressure in that functional allows (where it isn't also a reactant, and the calculated solids and 100 Pa of O2 can make it up; RPBE's is often many powers of ten above the others', and can give false etching), and the face keeps its structure. In a cycle, residues stay on top and block the face, and a solid that their chemical potentials favour is only noted. The precursor was also run by itself, on the steps that all its cycles on this face share, and once more with its metal's carbides, nitrides, oxides and phosphides free to grow and one atomic layer of the film within reach. Any carbon of its own can also become graphite, with no barrier, in a third such run, and in no other. In those three its own O, and its N except on a nitride, are crowded as its other fragments are. No other solid has a surface of its own, so the model can miss the growth of an oxide that ends a real window. The cycles ended sooner only where they repeated exactly, or were very slow to integrate. Any others are marked as still changing if their deposit varied by over 5% plus 0.005 atoms a nm² in the last 30, unless they swing. A swing's mean can depend on the time steps. Bare foreign adatoms that are under 1e-20 a site name no solid, unless the face also holds islands of them, or bare carbon chains.", "crowding": "A fragment's binding weakens as in DFT's layers of it, or of one with the same two or more atoms other than H, and steeply beyond the densest, which a small cell can make too sharp for a large ligand. Any other, and NH3, is raised by the layer's spreading pressure times its van der Waals footprint, and if it's volatile by at most its binding. Any attraction in DFT's layers is left out, unless single atoms gather into islands. A gas with a calculated vapour pressure counts as volatile above 1e-4 Pa, a sharp switch that can itself start or stop the growth. Only this cycle's own layers lend their curves, so another cycle on this face may crowd the same fragment differently. A molecule that may lie on top of the layer takes almost no room, so one that evaporates slowly can pile up past a layer. A metal complex's saddle is raised as its reactants are, and any other by the mean of its two sides. There are no hydrogen bonds between unlike species, so NH3 and H2O are hindered too much. In 5678 of our rev-vdW-DF2 calculations of a fragment or a saddle in a layer of another, made after this rule was chosen, the mean rise was 0.52 eV, and 0.80 eV by this rule, whose mean error was 0.50 eV (77% of the rises' mean size). 40% of those layers were of O, CO, Cl or F, and 75% on pure metals. A full layer can jam, since a step's products need their whole size in it, which can give a false lack of growth. Growth can be very sensitive to those sizes: making one residue 7% smaller cut one cycle's a hundredfold, and giving fragments that differ only in H their own sizes, in place of one, moved some onsets by over 200 K, in several functionals alike. The model also assumes that H crowds only H, that bare metal atoms crowd only each other, that a co-reactant's own O, N, halogen, Si, B, Al or Zn species crowd only each other (but for O beside a halide or oxide precursor), and that all the rest crowd each other. In DFT's layers those groups do crowd each other. The assumption stands in for a real layer's defects and for reactions on top of it, so the groups' amounts can add up to more than a real face holds. One further run has a single group. Where a layer was calculated in two cells, and its lone fragment binds more strongly in the wider one than in the narrower, that gain is left out, as is any smaller repulsion. Here an adsorbed metal atom with two or more O and nothing else is crowded as those O are, since by its footprint it would take the place of a layer of O. DFT's few cells of such oxides among O crowd them less than that, so their escape may be underestimated."}, "checks_against_measurements": ["This model missed our pass mark against published processes (70% of each outcome right, and temperatures within 50 K, better than guessing their median and 75% in order). So did an earlier version, whose cases guided its changes. It ran at its own doses, on flat faces, and is fitted to no case, but wasn't built blind to any. Growth counted, self-limited or not, at any temperature that the paper tried, unless one foreign solid stayed favoured. The figures are rev-vdW-DF2's. Its new cases are too few for a pass. Of 6 processes that grew the metal, it grew it in 3, but all of those are just old cases with one more dose. In 6 that grew an oxide or a nitride, it grew no metal, but nothing else either. For 7 precursors, its temperatures of decomposition were a mean 219 K from the published ones (42% of the absolute temperature; +162 K with its sign), or 120 K (23%; +40 K) if their carbon can become graphite, against 85 K for guessing their median. Many of the published ones are only upper bounds, and one is disputed. On the old cases, which are no test of the changes, it grew the metal in 19 of the 24 that did (RPBE in 4, and rev-vdW-DF2 in 2 if every adsorbate crowds every other), and wrongly in 3 of the 11 that didn't. It was off by 78 K (16%; +58 K) in 18 lowest reported temperatures of growth, against 47 K for guessing, and by 267 K (50%; +255 K) in 8 of decomposition, or 126 K (24%; +37 K) with graphite, against 86 K. Temperatures outside 50 to 650 °C count as those ends, and without graphite 9 of the 15 precursors didn't decompose below 650 °C. Most of the processes that grew the metal burn the ligands of Ru, Rh or Ir, and none confirms the model's growth from a chloride, or of a silicide or an aluminide.", "Against the tabulated enthalpies of 26 whole reactions of 12 precursors (halides, carbonyls and RuO₄), for each molecule of precursor, the mean absolute error was 1.57 eV (47% of the mean size) in rev-vdW-DF2, 1.59 (47%) in r²SCAN+rVV10, 1.94 (57%) in optB88-vdW and 1.76 (52%) in RPBE. Every one was too far uphill in every method, so the methods' spread doesn't show this error. VASP repeated three of them in all but RPBE, and was a further 0.05 to 0.36 eV uphill (2% to 13% of the error). In rev-vdW-DF2, 93 differences between them of over 0.3 eV (5.1 on average) were 15% off, and 95% had the right sign. So rev-vdW-DF2 missed our pass mark (0.5 eV and 15%). For 3 that burn two precursors' ligands, the mean absolute error was 5.53 eV (8.9% of the mean size) in rev-vdW-DF2, 4.46 (7.1%) in r²SCAN+rVV10, 5.67 (9.1%) in optB88-vdW and 4.88 (7.8%) in RPBE. So rev-vdW-DF2 missed our pass mark (the same).", "Against 15 barriers of small molecules on Ru, Rh, Ir and NiAl, derived from measurements (three are those of functionals that match molecular beams, one of them RPBE), the mean absolute error was 0.41 eV (46% of the mean size) in rev-vdW-DF2, 0.50 (55%) in r²SCAN+rVV10, 0.35 (39%) in optB88-vdW and 0.16 (18%) in RPBE. On average rev-vdW-DF2 put the 7 from the gas 0.56 eV (77%) too low, the 5 splittings on the surface 0.29 eV (31%) too low and the 3 recombinations 0.28 eV (22%) too high. In rev-vdW-DF2, 29 differences between them of over 0.2 eV (0.87 on average) were 58% off, and 86% had the right sign. So rev-vdW-DF2 missed our pass mark (0.2 eV and 25%, with differences under 50% off and 85% right in sign). RPBE met it. Trends between faces are barely tested. No measured case had a halogen, a precursor or a large ligand, or was on Mo or a silicide.", "Against 9 binding energies of H, O and small molecules on Ru, Rh and Ir, derived from measurements, the mean absolute error was 0.33 eV (29% of the mean size) in rev-vdW-DF2, 0.49 (43%) in r²SCAN+rVV10, 0.33 (29%) in optB88-vdW and 0.29 (25%) in RPBE. In rev-vdW-DF2, all of them were too strong. RPBE's error is mostly that of NH₃ and two alkanes, which it binds too weakly or not at all. In rev-vdW-DF2, 7 differences between them of over 0.2 eV (0.61 on average) were 25% off, and 100% had the right sign. So rev-vdW-DF2 missed our pass mark (0.2 eV and 25%, with differences under 50% off and 85% right in sign). Trends between faces are barely tested. No measured case had a halogen, a precursor or a large ligand, or was on Mo or a compound."], "this_network": {"fragments": 80, "steps": {"with a saddle": 139, "with no saddle on their lowest proposed path": 2, "with an estimated top": 1}, "layers": 11}, "how_steps_are_given": "Each functional's list is the reaction energy and the barrier (electronic, in eV), and log10 of the rate constant per second at 200, 300 and 400 °C. All are for the bare face, and count from reactants that lie apart, so crowding changes them. A rate is the constant times each reactant's coverage, and a landing's is for one site at its dose's pressure. The bonds and the prefactor are rev-vdW-DF2's, and the prefactor goes with the electronic barrier at 300 °C. The lists of fastest steps rank only scissions, chosen transfers and desorption, and not additions or most other reverse steps, which may be faster.", "cycle": {"simulation": "rev-vdW-DF2's at 300 °C", "outcome": "self-limited growth", "its last cycle's balance for each Ru atom, to two figures, without traces but with side reactions, which an endless supply of gas can make huge": "Ru(EtCp)2(g) + 1e+07 O3(g) → Ru(s) + 11 CO2(g) + 2.8 CO(g) + 4.2 H2(g) + 1.5e+07 O2(g) + 4.8 H2O(g)", "route": "One closed route along that cycle's net flows, for one unit of Ru. Others run beside it, so its net reaction needn't be the balance.", "net": {"reaction": "Ru(EtCp)2(g) + 37/3 O3(g) → Ru(s) + 14 CO2(g) + 9 H2O(g)", "electronic energy, and free energy at 200, 300 and 400 °C with each gas at 1 bar, in eV": {"rev-vdW-DF2": [-92.28, -98.27, -99.63, -100.96], "r²SCAN+rVV10": [-97.48, -103.47, -104.82, -106.15], "optB88-vdW": [-92.97, -98.96, -100.32, -101.65], "RPBE": [-93.33, -99.32, -100.68, -102.01]}, "agreement": "The functionals agree on the sign at 300 °C, where they differ by up to 5.19 eV, or 5% of its mean size.", "by_other_methods": {"about": "Enthalpy at 298 K, partly from measurement. The gases and the solid's free atoms are in each method, in Gaussians, with rev-vdW-DF2's vibrations. The atoms condense by their elements' measured enthalpies of sublimation (CRC Handbook, 2000), and a compound forms from its elements in rev-vdW-DF2. It has no spin–orbit coupling, whose lowering of a heavy atom would put deposition further downhill. No rate or simulation uses it. Against the tabulated enthalpies of 12 reductions of gaseous halides and oxides by H₂, the mean absolute error was 0.46 eV (20% of the mean size) in ωB97M-V, 0.55 (23%) in ωB97M(2) and 0.35 (15%) in CCSD(T). So ωB97M-V missed our pass mark (0.5 eV and 15%). On the 26 reactions by which the slabs' methods were checked, the mean absolute error was 0.72 eV (21% of the mean size) in ωB97M-V, 0.85 (25%) in ωB97M(2) and 0.32 (9.4%) in CCSD(T). On the 3 that burn ligands, the mean absolute error was 1.68 eV (2.7% of the mean size) in ωB97M-V, 1.68 (2.7%) in ωB97M(2) and 0.32 (2.1%) in CCSD(T) (on the 1 that gave a value). No scored case had Rh or Ir.", "enthalpy_at_25_°C_eV": {"CCSD(T)": -99.55, "ωB97M-V": -102.49, "ωB97M(2)": -101.69}}}, "doses": [{"dose": "Ru(EtCp)2", "sum": "Ru(EtCp)2(g) + 7 O* → Ru(s) + 2 CCHCHCC* + 7 H2O(g) + 2 C2*", "steps": [{"step": "Ru(EtCp)2(g) → Ru(EtCp)2*", "rev-vdW-DF2": [-3.07, 0.0, 3.7, 3.6, 3.6], "r²SCAN+rVV10": [-3.64, 0.0, 3.7, 3.6, 3.6], "optB88-vdW": [-2.86, 0.0, 3.7, 3.6, 3.6], "RPBE": [0.29, 0.29, -2.3, -2.0, -1.7]}, {"step": "Ru(EtCp)2* → Ru(EtCp)* + (EtCp)*", "rev-vdW-DF2": [-2.4, 0.05, 11.9, 12.0, 12.1], "r²SCAN+rVV10": [-2.47, 0.08, 11.6, 11.8, 11.9], "optB88-vdW": [-2.44, 0.0, 12.5, 12.5, 12.5], "RPBE": [-2.67, 0.0, 12.5, 12.5, 12.5], "bonds_at_the_saddle": "Ru–C 2.56 Å", "log10_prefactor": 12.5}, {"step": "(EtCp)* → cyclo[C(CH2CH3)CCHCHCH]* + H*", "times": "2", "rev-vdW-DF2": [-0.24, 0.51, 9.3, 10.0, 10.4], "r²SCAN+rVV10": [-0.42, 0.42, 10.2, 10.7, 11.1], "optB88-vdW": [-0.11, 0.64, 7.9, 8.8, 9.5], "RPBE": [0.28, 0.92, 4.9, 6.3, 7.4], "bonds_at_the_saddle": "C–H 1.52 Å", "log10_prefactor": 14.4}, {"step": "cyclo[C(CH2CH3)CCHCHCH]* → cyclo[C(CHCH3)CCHCHCH]* + H*", "times": "2", "rev-vdW-DF2": [-0.33, 0.44, 9.3, 9.9, 10.4], "r²SCAN+rVV10": [-0.35, 0.49, 8.8, 9.5, 10.0], "optB88-vdW": [-0.29, 0.51, 8.5, 9.2, 9.8], "RPBE": [-0.22, 0.52, 8.4, 9.2, 9.8], "bonds_at_the_saddle": "C–H 1.55 Å", "log10_prefactor": 13.8}, {"step": "cyclo[C(CHCH3)CCHCHCH]* → cyclo[C(CHCH2)CCHCHCH]* + H*", "times": "2", "rev-vdW-DF2": [-0.62, 0.35, 9.3, 9.9, 10.3], "r²SCAN+rVV10": [-0.75, 0.33, 9.5, 10.1, 10.4], "optB88-vdW": [-0.54, 0.41, 8.7, 9.4, 9.9], "RPBE": [-0.53, 0.4, 8.8, 9.5, 9.9], "bonds_at_the_saddle": "C–H 1.18 Å", "log10_prefactor": 13.0}, {"step": "cyclo[C(CHCH2)CCHCHCH]* → cyclo[C(CHCH2)CCCHCH]* + H*", "times": "2", "rev-vdW-DF2": [0.04, 0.75, 6.5, 7.7, 8.6], "r²SCAN+rVV10": [0.08, 0.85, 5.5, 6.9, 7.8], "optB88-vdW": [-0.01, 0.73, 6.7, 7.9, 8.7], "RPBE": [-0.18, 0.58, 8.4, 9.2, 9.9], "bonds_at_the_saddle": "C–H 1.58 Å", "log10_prefactor": 14.3}, {"step": "cyclo[C(CHCH2)CCCHCH]* → cyclo[C(CHCH)CCCHCH]* + H*", "times": "2", "rev-vdW-DF2": [-0.21, 0.55, 8.3, 9.0, 9.6], "r²SCAN+rVV10": [-0.33, 0.56, 8.2, 9.0, 9.5], "optB88-vdW": [-0.04, 0.69, 6.8, 7.8, 8.5], "RPBE": [0.18, 1.0, 3.5, 5.1, 6.2], "bonds_at_the_saddle": "C–H 1.61 Å", "log10_prefactor": 13.9}, {"step": "cyclo[C(CHCH)CCCHCH]* → cyclo[C(CHC)CCCHCH]* + H*", "times": "2", "rev-vdW-DF2": [-0.24, 0.52, 8.7, 9.5, 10.1], "r²SCAN+rVV10": [-0.21, 0.54, 8.5, 9.4, 10.0], "optB88-vdW": [-0.22, 0.57, 8.2, 9.1, 9.7], "RPBE": [-0.32, 0.53, 8.6, 9.4, 10.0], "bonds_at_the_saddle": "C–H 1.69 Å", "log10_prefactor": 14.1}, {"step": "cyclo[C(CHC)CCCHCH]* → cyclo[CCCCHCH]* + CHC*", "times": "2", "rev-vdW-DF2": [0.1, 1.14, 1.8, 3.8, 5.2], "r²SCAN+rVV10": [0.02, 1.21, 1.1, 3.2, 4.7], "optB88-vdW": [0.14, 1.17, 1.5, 3.6, 5.0], "RPBE": [0.03, 1.13, 1.9, 3.9, 5.3], "bonds_at_the_saddle": "C–C 2.04 Å", "log10_prefactor": 13.8}, {"step": "cyclo[CCCCHCH]* → CCHCHCC*", "times": "2", "rev-vdW-DF2": [-1.17, 0.18, 11.5, 11.8, 12.0], "r²SCAN+rVV10": [-1.26, 0.2, 11.3, 11.7, 11.9], "optB88-vdW": [-1.15, 0.18, 11.6, 11.9, 12.1], "RPBE": [-1.08, 11.5, 11.8, 12.0], "bonds_at_the_saddle": "C–C 1.91 Å", "log10_prefactor": 13.4}, {"step": "CHC* → C2* + H*", "times": "2", "rev-vdW-DF2": [-0.01, 0.74, 6.6, 7.8, 8.7], "r²SCAN+rVV10": [-0.11, 0.7, 7.0, 8.1, 8.9], "optB88-vdW": [0.04, 0.81, 5.8, 7.1, 8.1], "RPBE": [0.05, 0.81, 5.8, 7.1, 8.1], "bonds_at_the_saddle": "C–H 1.53 Å", "log10_prefactor": 14.3}, {"step": "Ru(EtCp)* + O* → RuO(EtCp)*", "rev-vdW-DF2": [0.81, -0.4, 2.0, 3.7], "r²SCAN+rVV10": [0.88, 1.49, -2.4, 0.4, 2.3], "optB88-vdW": [0.93, 1.23, 0.3, 2.7, 4.3], "RPBE": [1.06, 1.32, -0.6, 1.8, 3.6], "bonds_at_the_saddle": "Ru–O 2.30 Å", "log10_prefactor": 13.4}, {"step": "RuO(EtCp)* → RuO* + (EtCp)*", "rev-vdW-DF2": [-0.39, 0.33, 8.8, 9.6, 10.1], "r²SCAN+rVV10": [-0.37, 0.39, 8.2, 9.0, 9.7], "optB88-vdW": [-0.49, 0.13, 10.9, 11.3, 11.6], "RPBE": [-0.63, 0.18, 10.4, 10.9, 11.2], "bonds_at_the_saddle": "Ru–C 2.59 Å", "log10_prefactor": 12.5}, {"step": "RuO* → Ru(s) + O*, as at a kink, with no saddle by assumption", "reaction_energy_eV": {"rev-vdW-DF2": -0.44, "r²SCAN+rVV10": -0.44, "optB88-vdW": -0.43, "RPBE": -0.41}}, {"step": "H* + O* → OH*", "times": "14", "rev-vdW-DF2": [0.39, 1.27, 0.4, 2.7, 4.3], "r²SCAN+rVV10": [0.43, 1.38, -0.8, 1.6, 3.4], "optB88-vdW": [0.38, 1.32, -0.2, 2.2, 3.9], "RPBE": [0.34, 1.34, -0.4, 2.0, 3.7], "bonds_at_the_saddle": "O–H 1.42 Å", "log10_prefactor": 13.8}, {"step": "2 OH* → H2O* + O*", "times": "7", "rev-vdW-DF2": [0.44, 0.92, 3.5, 5.0, 6.0], "r²SCAN+rVV10": [0.48, 1.0, 2.6, 4.2, 5.4], "optB88-vdW": [0.46, 0.92, 3.5, 5.0, 6.1], "RPBE": [0.44, 1.15, 1.0, 3.0, 4.3], "bonds_at_the_saddle": "O–H 1.22 Å, H–O 1.23 Å", "log10_prefactor": 13.0}, {"step": "H2O* → H2O(g)", "times": "7", "rev-vdW-DF2": [0.84, 0.84, 6.6, 8.0, 9.0], "r²SCAN+rVV10": [1.0, 1.0, 4.9, 6.6, 7.8], "optB88-vdW": [0.83, 0.83, 6.7, 8.1, 9.0], "RPBE": [0.41, 0.41, 11.2, 11.8, 12.2], "log10_prefactor": 15.4}]}, {"dose": "O3", "sum": "2 CCHCHCC* + 37/3 O3(g) + 2 C2* → 14 CO2(g) + 2 H2O(g) + 7 O*", "steps": [{"step": "CCHCHCC* → CHCHC* + C2*", "times": "2", "rev-vdW-DF2": [-0.22, 0.94, 3.6, 5.3, 6.6], "r²SCAN+rVV10": [-0.36, 0.95, 3.5, 5.2, 6.5], "optB88-vdW": [-0.21, 0.94, 3.6, 5.3, 6.5], "RPBE": [-0.25, 0.97, 3.4, 5.1, 6.4], "bonds_at_the_saddle": "C–C 2.01 Å", "log10_prefactor": 13.6}, {"step": "O3(g) → O3*", "times": "37/3", "rev-vdW-DF2": [-4.0, 0.0, 5.1, 5.0, 5.0], "r²SCAN+rVV10": [-4.37, 0.0, 5.1, 5.0, 5.0], "optB88-vdW": [-4.08, 0.0, 5.1, 5.0, 5.0], "RPBE": [-3.33, 0.0, 5.1, 5.0, 5.0]}, {"step": "CHCHC* → CHC* + CH*", "times": "2", "rev-vdW-DF2": [-0.38, 1.29, 0.1, 2.4, 4.0], "r²SCAN+rVV10": [-0.46, 1.35, -0.6, 1.8, 3.5], "optB88-vdW": [-0.26, 1.34, -0.5, 1.9, 3.6], "RPBE": [-0.27, 1.31, -0.1, 2.2, 3.8], "bonds_at_the_saddle": "C–C 1.75 Å", "log10_prefactor": 13.7}, {"step": "O3* → O2* + O*, with no saddle by assumption", "times": "37/3", "note": "Many starts of O3* fell apart as they relaxed on the learned potential PET-MAD, so the simulation lets it split and rejoin with no saddle, beside any path that has one. DFT didn't test that.", "reaction_energy_eV": {"rev-vdW-DF2": -3.34, "r²SCAN+rVV10": -3.54, "optB88-vdW": -3.36, "RPBE": -3.2}}, {"step": "CHC* → C2* + H*", "times": "2", "values": "as above"}, {"step": "O2* → 2 O*, with no saddle by assumption", "times": "37/3", "note": "Many starts of O2* fell apart as they relaxed on the learned potential PET-MAD, so the simulation lets it split and rejoin with no saddle, beside any path that has one. DFT didn't test that.", "reaction_energy_eV": {"rev-vdW-DF2": -3.57, "r²SCAN+rVV10": -3.83, "optB88-vdW": -3.57, "RPBE": -3.41}}, {"step": "C2* + O* → CCO*", "times": "6", "rev-vdW-DF2": [0.94, 2.08, -9.1, -5.3, -2.5], "r²SCAN+rVV10": [1.05, 2.27, -11.1, -6.9, -3.9], "optB88-vdW": [0.93, 2.06, -9.0, -5.1, -2.4], "RPBE": [0.85, 2.01, -8.4, -4.7, -2.0], "bonds_at_the_saddle": "C–O 1.93 Å", "log10_prefactor": 13.0}, {"step": "CCO* → CO* + C*", "times": "6", "rev-vdW-DF2": [-0.47, 0.57, 8.2, 9.2, 9.9], "r²SCAN+rVV10": [-0.55, 0.64, 7.4, 8.6, 9.4], "optB88-vdW": [-0.4, 0.54, 8.5, 9.5, 10.2], "RPBE": [-0.33, 0.44, 9.6, 10.4, 10.9], "bonds_at_the_saddle": "C–C 1.89 Å", "log10_prefactor": 14.2}, {"step": "CH* + O* → HCO*", "times": "2", "rev-vdW-DF2": [1.02, 1.49, -3.0, -0.2, 1.7], "r²SCAN+rVV10": [1.07, 1.6, -4.2, -1.2, 0.9], "optB88-vdW": [1.03, 1.48, -2.9, -0.1, 1.8], "RPBE": [1.12, 1.6, -4.1, -1.1, 0.9], "bonds_at_the_saddle": "C–O 1.82 Å", "log10_prefactor": 12.9}, {"step": "HCO* → CO* + H*", "times": "2", "rev-vdW-DF2": [-0.7, 0.07, 13.0, 13.1, 13.1], "r²SCAN+rVV10": [-0.74, 0.06, 13.0, 13.1, 13.1], "optB88-vdW": [-0.72, 0.08, 13.0, 13.1, 13.1], "RPBE": [-0.75, 0.05, 13.0, 13.1, 13.1], "bonds_at_the_saddle": "C–H 1.48 Å", "log10_prefactor": 13.6}, {"step": "C* + O* → CO*", "times": "6", "rev-vdW-DF2": [0.33, 1.22, -0.2, 2.0, 3.6], "r²SCAN+rVV10": [0.4, 1.34, -1.5, 1.0, 2.7], "optB88-vdW": [0.28, 1.19, 0.2, 2.4, 3.9], "RPBE": [0.35, 1.28, -0.9, 1.5, 3.2], "bonds_at_the_saddle": "C–O 1.93 Å", "log10_prefactor": 12.8}, {"step": "CO* + O* → CO2*", "times": "14", "rev-vdW-DF2": [0.99, 1.53, -3.2, -0.3, 1.6], "r²SCAN+rVV10": [1.0, 1.62, -4.2, -1.2, 0.9], "optB88-vdW": [0.97, 1.52, -3.1, -0.3, 1.7], "RPBE": [0.99, 1.55, -3.4, -0.5, 1.5], "bonds_at_the_saddle": "O–C 1.83 Å", "log10_prefactor": 13.1}, {"step": "CO2* → CO2(g)", "times": "14", "rev-vdW-DF2": [1.19, 1.19, 3.8, 6.0, 7.5], "r²SCAN+rVV10": [1.48, 1.48, 0.7, 3.4, 5.3], "optB88-vdW": [1.13, 1.13, 4.4, 6.5, 7.9], "RPBE": [13.0, 13.1, 13.1], "log10_prefactor": 16.4}, {"step": "H* + O* → OH*", "times": "2", "values": "as above"}, {"step": "OH* + H* → H2O*", "times": "2", "rev-vdW-DF2": [0.83, 1.33, -0.3, 2.0, 3.7], "r²SCAN+rVV10": [0.91, 1.45, -1.6, 1.0, 2.8], "optB88-vdW": [0.84, 1.39, -0.9, 1.5, 3.3], "RPBE": [0.77, 1.46, -1.8, 0.8, 2.7], "bonds_at_the_saddle": "O–H 1.33 Å", "log10_prefactor": 13.7}, {"step": "H2O* → H2O(g)", "times": "2", "values": "as above"}]}]}, "competing_reactions": {"fastest_steps_of_each_reactant_and_ligand": {"Ru(EtCp)2*": [{"step": "Ru(EtCp)2* → Ru(EtCp)* + (EtCp)*", "values": "as above"}, {"step": "Ru(EtCp)2* → Ru(cyclo[C(CH2CH3)CCHCHCH])(EtCp)* + H*", "rev-vdW-DF2": [-2.31, 0.56, 6.9, 7.9, 8.6], "r²SCAN+rVV10": [-2.35, 0.62, 6.3, 7.4, 8.2], "optB88-vdW": [-2.32, 0.45, 8.1, 8.9, 9.4], "RPBE": [-2.36, 0.01, 12.7, 12.7, 12.7], "bonds_at_the_saddle": "C–H 1.42 Å", "log10_prefactor": 12.8}, {"step": "Ru(EtCp)2* + H* → Ru(EtCp)* + EtCpH*", "note": "Its top is the highest of several saddles.", "rev-vdW-DF2": [-2.0, 1.12, -0.7, 1.5, 3.1], "r²SCAN+rVV10": [-2.05, 1.33, -3.0, -0.4, 1.5], "optB88-vdW": [-2.13, 1.05, 0.1, 2.1, 3.6], "RPBE": [-2.37, 0.99, 0.7, 2.7, 4.1], "bonds_at_the_saddle": "Ru–C 2.19 Å, C–H 1.40 Å", "log10_prefactor": 11.4}, {"step": "Ru(EtCp)2* → Ru(EtCp)2(g)", "rev-vdW-DF2": [3.07, 3.07, -16.8, -10.9, -6.7], "r²SCAN+rVV10": [3.64, 3.64, -22.9, -15.9, -11.0], "optB88-vdW": [2.86, 2.86, -14.6, -9.0, -5.1], "RPBE": [-0.29, 0.0, 13.0, 13.1, 13.1], "log10_prefactor": 16.1}], "O3*": [{"step": "O3* → O2* + O*, with no saddle by assumption", "values": "as above"}, {"step": "O3* → O2* + O*", "note": "Its lowest proposed path had no saddle. Any further barrier is the height of a pose on that path over the lowest one. In DFT further bonds parted beyond its top.", "rev-vdW-DF2": [-3.34, 10.1, 10.5, 10.7], "r²SCAN+rVV10": [-3.54, 10.0, 10.4, 10.7], "optB88-vdW": [-3.36, 0.18, 10.1, 10.5, 10.7], "RPBE": [-3.2, 0.33, 8.5, 9.2, 9.6], "log10_prefactor": 12.1}, {"step": "O3* → O3(g)", "rev-vdW-DF2": [4.0, 4.0, -26.2, -18.9, -13.8], "r²SCAN+rVV10": [4.37, 4.37, -30.1, -22.1, -16.5], "optB88-vdW": [4.08, 4.08, -27.0, -19.5, -14.3], "RPBE": [3.33, 3.33, -19.0, -13.0, -8.7], "log10_prefactor": 16.3}], "(EtCp)*": [{"step": "(EtCp)* → cyclo[C(CH2CH3)CCHCHCH]* + H*", "values": "as above"}, {"step": "(EtCp)* + O* → cyclo[C(CH2CH3)CCHCHCH]* + OH*", "rev-vdW-DF2": [0.16, 1.52, -1.6, 0.9, 2.7], "r²SCAN+rVV10": [0.02, 1.61, -2.6, 0.1, 2.1], "optB88-vdW": [0.27, 1.56, -2.0, 0.6, 2.5], "RPBE": [0.62, 1.69, -3.4, -0.6, 1.5], "bonds_at_the_saddle": "C–H 1.53 Å, H–O 1.17 Å", "log10_prefactor": 14.3}]}, "the_precursor_alone": {"about": "One dose and purge of the precursor on the clean face at 400 °C, in rev-vdW-DF2's simulation.", "gases_given_off_less_taken_up_per_nm2": {"H2(g)": 9.8, "Ru(EtCp)2(g)": -1.4}, "left_on_each_nm2": {"C2*": 3.8, "CCHCHCC*": 2.2, "CHCHC*": 0.061}, "one_of_its_routes": "Ru(EtCp)2(g) → Ru(s) + 2 CCHCHCC* + 7 H2(g) + 2 C2*", "steps": [{"step": "Ru(EtCp)2(g) → Ru(EtCp)2*", "values": "as above"}, {"step": "Ru(EtCp)2* → Ru(EtCp)* + (EtCp)*", "values": "as above"}, {"step": "Ru(EtCp)* → Ru(cyclo[C(CH2CH3)CCHCHCH])* + H*", "rev-vdW-DF2": [0.14, 1.07, 3.3, 5.1, 6.4], "r²SCAN+rVV10": [0.1, 1.12, 2.7, 4.6, 6.0], "optB88-vdW": [1.11, 2.8, 4.7, 6.0], "RPBE": [0.36, 0.91, 4.9, 6.5, 7.5], "bonds_at_the_saddle": "C–H 1.54 Å", "log10_prefactor": 14.5}, {"step": "Ru(cyclo[C(CH2CH3)CCHCHCH])* → Ru* + cyclo[C(CH2CH3)CCHCHCH]*", "note": "Its lowest proposed path only rose, with no saddle, so the barrier is a lower bound for that path.", "rev-vdW-DF2": [0.02, 0.75, 5.2, 6.6, 7.6], "r²SCAN+rVV10": [-0.03, 0.88, 3.9, 5.5, 6.6], "optB88-vdW": [0.11, 0.69, 5.8, 7.1, 8.0], "RPBE": [0.3, 0.53, 7.5, 8.5, 9.2], "log10_prefactor": 13.2}, {"step": "(EtCp)* → cyclo[C(CH2CH3)CCHCHCH]* + H*", "values": "as above"}, {"step": "cyclo[C(CH2CH3)CCHCHCH]* → cyclo[C(CHCH3)CCHCHCH]* + H*", "times": "2", "values": "as above"}, {"step": "cyclo[C(CHCH3)CCHCHCH]* → cyclo[C(CHCH2)CCHCHCH]* + H*", "times": "2", "values": "as above"}, {"step": "cyclo[C(CHCH2)CCHCHCH]* → cyclo[C(CHCH2)CCCHCH]* + H*", "times": "2", "values": "as above"}, {"step": "cyclo[C(CHCH2)CCCHCH]* → cyclo[C(CHCH)CCCHCH]* + H*", "times": "2", "values": "as above"}, {"step": "cyclo[C(CHCH)CCCHCH]* → cyclo[C(CHC)CCCHCH]* + H*", "times": "2", "values": "as above"}, {"step": "cyclo[C(CHC)CCCHCH]* → cyclo[CCCCHCH]* + CHC*", "times": "2", "values": "as above"}, {"step": "cyclo[CCCCHCH]* → CCHCHCC*", "times": "2", "values": "as above"}, {"step": "CHC* → C2* + H*", "times": "2", "values": "as above"}, {"step": "2 H* → H2*, with no saddle by assumption", "times": "7", "note": "Many starts of H2* fell apart as they relaxed on the learned potential PET-MAD, so the simulation lets it split and rejoin with no saddle, beside any path that has one. DFT didn't test that.", "reaction_energy_eV": {"rev-vdW-DF2": 0.68, "r²SCAN+rVV10": 0.75, "optB88-vdW": 0.67, "RPBE": 0.64}}, {"step": "H2* → H2(g)", "times": "7", "rev-vdW-DF2": [0.61, 0.61, 7.9, 9.0, 9.7], "r²SCAN+rVV10": [0.76, 0.76, 6.3, 7.6, 8.5], "optB88-vdW": [0.55, 0.55, 8.5, 9.5, 10.1], "RPBE": [0.41, 0.41, 10.0, 10.7, 11.1], "log10_prefactor": 14.3}, {"step": "Ru* → Ru(s)", "reaction_energy_eV": {"rev-vdW-DF2": -0.42, "r²SCAN+rVV10": -0.42, "optB88-vdW": -0.39, "RPBE": -0.36}}]}, "by_thermodynamics": {"about": "Each reactant's most favourable overall reaction by itself or with the film, whatever its rate, among the calculated solids and this network's gases, by rev-vdW-DF2's free energy at 300 °C.", "Ru(EtCp)2": {"reaction": "Ru(EtCp)2(g) → Ru(s) + 19/2 C(s) + 9/2 CH4(g)", "electronic energy, and free energy at 200, 300 and 400 °C with each gas at 1 bar, in eV": {"rev-vdW-DF2": [-4.77, -7.06, -7.48, -7.89], "r²SCAN+rVV10": [-4.83, -7.13, -7.55, -7.95], "optB88-vdW": [-4.96, -7.26, -7.68, -8.08], "RPBE": [-3.83, -6.12, -6.54, -6.95]}, "agreement": "The functionals agree on the sign at 300 °C, where they differ by up to 1.14 eV, or 16% of its mean size."}, "O3": {"reaction": "3/2 Ru(s) + O3(g) → 3/2 RuO2(s)", "electronic energy, and free energy at 200, 300 and 400 °C with each gas at 1 bar, in eV": {"rev-vdW-DF2": [-6.59, -5.51, -5.3, -5.09], "r²SCAN+rVV10": [-7.4, -6.32, -6.11, -5.9], "optB88-vdW": [-7.05, -5.96, -5.75, -5.54], "RPBE": [-5.23, -4.15, -3.94, -3.73]}, "agreement": "The functionals agree on the sign at 300 °C, where they differ by up to 2.17 eV, or 41% of its mean size."}}, "decomposition_in_the_gas": {"method": "Single points in Gaussian bases in our DFT code, on PBE0-D3(BJ) structures, for the single steps that a search with the learned potential OrbMol-v2 found likeliest. Saddles have transition-state theory's rates, and bonds that break without one a ceiling, from rejoining at every collision. The rates are for 10 Pa of the vapour in 100 Pa of N2, and are forward ones alone, so less is lost where the products rejoin. Surfaces, chains and routes of several steps aren't counted, and can be far faster. Against 5 measured rates of silanes' and aluminium alkyls' eliminations at high pressure, the rates were off by a mean factor of 18.1 in ωB97M-V, 19.8 in PBE0-D3(BJ) and 86.0 in r²SCAN-D4. As free-energy barriers, in ωB97M-V, 8 differences between them of over 0.2 eV (0.68 on average) were 29% off, and 100% had the right sign. So ωB97M-V missed our pass mark (tenfold, with differences under 50% off and 85% right in sign). No transition metal's rate was checked, nor the slowing at low pressure. These rates aren't in the simulation.", "Ru(EtCp)2": {"fastest_at_400_°C": "Ru(EtCp)2 → Ru(cyclo[C(CH2)CHCHCHCH])(EtCp) + CH3", "log10 of a ceiling on the calculated channels' forward rate per second at 200, 300 and 400 °C": {"ωB97M-V": [-18.3, -11.7, -7.0], "PBE0-D3(BJ)": [-16.8, -10.4, -5.9], "r²SCAN-D4": [-13.3, -7.5, -3.5], "ωB97M(2)": [-18.6, -11.9, -7.2], "CCSD(T)": [-17.8, -11.2, -6.6]}}, "O3": {"fastest_at_400_°C": "O3 → O2 + O", "log10 of a ceiling on the calculated channels' forward rate per second at 200, 300 and 400 °C": {"ωB97M-V": [0.5, 1.8, 2.7], "PBE0-D3(BJ)": [0.5, 1.8, 2.7], "r²SCAN-D4": [-1.4, 0.2, 1.4], "ωB97M(2)": [0.3, 1.6, 2.5], "CCSD(T)": [-1.6, 0.1]}}}}, "simulated_growth": {"about": "Simulated every 25 °C. Growth is the metal's atoms a nm² in the last cycle, and counts from 0.15. It's unlimited, as in chemical vapour deposition, if it's over 30 or if a dose of the precursor by itself still deposits over a quarter as much after 200 to 1,900 s of it, on the shared steps, which lack any traps or routes that this cycle's add. That deposit may then still be changing, by tenfold or more. What one reactant deposits otherwise is named at about that share, and etching is a net loss of the metal. Such rates assume an endless supply of gas. Self-limited growth needn't be saturated, since the cycle may clear the residues that stop a reactant by itself. A window is where growth is self-limited, the metal's share of the deposit is within 9 at.% of the film's, the precursor doesn't go on depositing with its residues, and no foreign solid is named. One is named only if it's favoured at the end of every dose (in unlimited growth, of the precursor's), among the elements and the incomplete set of compounds, nearly all binary, that were calculated. The face also has to hold over one atom a nm² of each of its foreign elements, even if only in whole ligands, so a solid may be favoured within a window too. Of several, the one that gains most for each of its atoms is named, though another may be more stable. Where the cycles swing, and no solid passes that test in all of them, one that passes it in over half of them is named. All four functionals put every checked deposition from a halide, a carbonyl or RuO4 too far uphill, by about half of its enthalpy's mean size, so a lack of growth, or etching, may be false even where they agree.", "doubt": "In the model all sites are alike, and each fragment and top has the best place that was found, so on this face every site can act as the step's edge, and the terraces have no paths of their own. As the precursor lands, a ligand already lets go of much of its hold on the metal, so its binding includes that, and its first barriers aren't those of the whole molecule. Whether a search finds such a form is partly chance, and can make similar precursors' binding differ by over 2 eV. The precursor's carbon has no sink in the model's main runs, so any that stays shuts the face, and limits the growth by assumption. A lack of deposition by the precursor alone, or a window's upper end, is therefore no sign that it's stable. In the other limit, if its carbon can also become graphite with no barrier, which may be too easy, the precursor alone first goes on depositing at 300 °C in rev-vdW-DF2. Only bare C atoms and chains become graphite, so any other fragments can jam the face, and delay that by over 100 K. RuO2 or RuO3 leaves as fast as its vapour pressure in the model allows at 550 to 650 °C in rev-vdW-DF2; 600 to 650 °C in r²SCAN+rVV10; 525 to 650 °C in optB88-vdW; 400 to 600 °C in RPBE. That rate is an upper bound, and the pressure can be several powers of ten off, so any etching, onset or end of growth there is unsure. Up to 400 °C the film is etched as RuO4 in only some functionals (200 to 400 °C in RPBE), so that may be their error. Near or below the simulated amounts of O*, DFT's layers rebuild the face or react, so their saturation is unsure, and a real face may go on reacting. Whether rev-vdW-DF2 has a window rests on which adsorbates are assumed to crowd each other.", "rev-vdW-DF2": {"outcomes": {"50 to 150 °C": "no growth of Ru, with solid RuO2 favoured", "175 to 475 °C": "self-limited growth", "500 to 650 °C": "etching"}, "°C": [100, 150, 200, 250, 300, 350, 400], "Ru in a cycle": [0, 0, 1.5, 1.5, 1.6, 1.8, 1.9], "Ru from the precursor alone, with no sink for its carbon": [0, 0, 0, 0, 0, 0, 0], "Ru from the precursor alone, if its residues can form solids, and its carbon graphite, with no barrier": [0, 0.015, 0, 0, 0.65, 3.2, 7.6], "C left in broken ligands by its first dose": [20, 21, 21, 21, 20, 20, 19], "at_150_°C_where_the_cycles_give_no_growth": {"left_on_each_nm2": {"O*": 18, "CHCHC*": 3.5, "RuO(EtCp)*": 0.63, "CCHC(C)O*": 0.11}}}, "r²SCAN+rVV10": {"outcomes": {"50 to 175 °C": "no growth of Ru, with solid RuO2 favoured", "200 to 500 °C": "self-limited growth", "525 to 650 °C": "etching"}, "°C": [100, 150, 200, 250, 300, 350, 400], "Ru in a cycle": [0, 0, 1.5, 1.5, 1.5, 1.7], "Ru from the precursor alone, with no sink for its carbon": [0, 0, 0, 0, 0, 0, 0], "Ru from the precursor alone, if its residues can form solids, and its carbon graphite, with no barrier": [0, 0, 0.021, 0, 0, 0.41, 3.1], "where_the_layer_swings_from_cycle_to_cycle_so_that_the_last_ones'_mean_is_given": "200 °C", "C left in broken ligands by its first dose": [10, 20, 21, 21, 21, 20, 20], "at_175_°C_where_the_cycles_give_no_growth": {"left_on_each_nm2": {"O*": 17, "CHCHC*": 3.5, "RuO(EtCp)*": 0.64}}}, "optB88-vdW": {"outcomes": {"50 to 175 °C": "no growth of Ru, with solid RuO2 favoured", "200 to 475 °C": "self-limited growth", "500 °C": "no growth of Ru", "525 to 650 °C": "etching"}, "°C": [100, 150, 200, 250, 300, 350, 400], "Ru in a cycle": [0, 0, 1.4, 1.5, 1.6, 1.8, 1.7], "Ru from the precursor alone, with no sink for its carbon": [0, 0, 0, 0, 0, 0, 0], "Ru from the precursor alone, if its residues can form solids, and its carbon graphite, with no barrier": [0, 0, 0, 0, 1.7, 3.0, 5.0], "C left in broken ligands by its first dose": [19, 21, 21, 21, 21, 20, 19], "at_175_°C_where_the_cycles_give_no_growth": {"left_on_each_nm2": {"O*": 18, "CHCHC*": 4.8, "RuO(EtCp)*": 0.22, "CCHC(C)O*": 0.12}, "most_limiting_step": "Ru(EtCp)* → Ru(cyclo[C(CH2CH3)CCHCHCH])* + H*, in the dose and purge of Ru(EtCp)2. Its barrier on the bare face is 1.11 eV. Made ten times faster both ways, it raises the growth a few cycles later from 5e-08 to 4e-07, the most of 50 tried that pile up no residue. Over the last 20 of 200 more cycles the mean growth is 4.9e-07 with that haste, and 6e-08 without."}}, "RPBE": {"outcomes": {"50 to 175 °C": "no growth of Ru, with solid RuO2 favoured", "200 to 650 °C": "etching"}, "°C": [100, 150, 200, 250, 300, 350, 400], "Ru in a cycle": [0, -0.013, -0.29, -1.5, -170, -2800, -22000], "Ru from the precursor alone, with no sink for its carbon": [0.013, 0, 0, 0, 0, 0, 0], "Ru from the precursor alone, if its residues can form solids, and its carbon graphite, with no barrier": [0.013, 0.011, 0.019, 0.03, 0.045, 0.064, 0.088], "C left in broken ligands by its first dose": [0.27, 0.55, 0.74, 0.99, 1.5, 1.7], "at_175_°C_where_the_cycles_give_no_growth": {"left_on_each_nm2": {"O*": 13, "RuO(EtCp)*": 1.6}}}, "rev-vdW-DF2, if every adsorbate crowds every other": {"50 to 300 °C": "no growth of Ru, with solid RuO2 favoured", "325 °C": "self-limited growth, with solid C favoured", "350 to 375 °C": "no growth of Ru, with solid RuO2 favoured", "400 °C": "self-limited growth, with solid C favoured", "425 to 450 °C": "etching, with solid RuO2 favoured", "475 to 650 °C": "etching"}}, "one_simulated_cycle": {"about": "Cycle 3 of rev-vdW-DF2's simulation at 300 °C, on each nm². Only the largest amounts are given.", "doses": [{"dose": "Ru(EtCp)2", "gases_given_off_less_taken_up": {"H2(g)": 6.8, "CO(g)": 4.5, "H2O(g)": 4.4, "Ru(EtCp)2(g)": -1.6, "CO2(g)": 0.4}, "left_after_its_purge": {"O*": 5.6, "C2*": 2.1, "CCHCHCC*": 1.8, "RuO*": 0.087}}, {"dose": "O3", "gases_given_off_less_taken_up": {"O2(g)": 24000000, "O3(g)": -16000000, "CO2(g)": 17, "H2O(g)": 3.1}, "left_after_its_purge": {"O*": 15}}]}, "simulated_window_up_to_400_°C": {"rev-vdW-DF2": "175 to 400 °C", "r²SCAN+rVV10": "200 to 400 °C", "optB88-vdW": "200 to 400 °C", "RPBE": "none", "agreement": "The functionals disagree on whether there is one.", "rev-vdW-DF2, if every adsorbate crowds every other": "none", "what the precursor's own deposition leaves of each window if its carbon can also become graphite with no barrier": {"rev-vdW-DF2": "175 to 275 °C", "r²SCAN+rVV10": "200 to 325 °C", "optB88-vdW": "200 to 275 °C"}, "caveat": "Within rev-vdW-DF2's window, a long dose of the precursor by itself favours solid C. It might go on decomposing on that solid, which the model can't show, so a real window may end far lower.", "solids_within_a_cycle": "At 300 °C rev-vdW-DF2 favours solid RuO2 after O3, by 0.68 eV an atom. The model keeps such atoms on top, for another dose to remove, so a real film may be less pure, or that solid."}}